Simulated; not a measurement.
{"material": "Zr on In₂AsP(001)", "family": "semiconductors under one contact", "design": {"semiconductor": "In2AsP", "face": "(001)", "contact": "Zr"}, "name": "Zr on In₂AsP(001)", "semiconductor": "In2AsP", "semiconductor_face": "(001)", "contact": "Zr", "contact_structure": "hcp", "contact_space_group": "P6_3/mmc", "spin": "none, so any magnetic order is left out", "terminating_element": null, "segregated_element": null, "method": "Periodic cells of alternating semiconductor and contact, each with two interfaces and its own orientation of the contact, which takes the strain. The learned potential PET-MAD chose each cell's endings and arrangement. Our DFT code then relaxed all but the semiconductor's middle in r²SCAN (PAW, 480 eV). A barrier joins r²SCAN's Fermi level to the bulk's HSE06 band edges through the electrostatic potential in that middle, with spin–orbit coupling in the valence edge. It and the interface energy are means of the cell's two interfaces. The interface energy is against the bulk semiconductor and the strained contact, whose strain energy is the learned potential's, at the chemical potentials given, which are in the middle of any range that is left free, and against the pure element for any added atoms. That with no reservoir has each cell at the potentials that favour it least, of those that the two crystals allow with the difference between the two mixed elements held as given. A relaxation has settled once its forces are under 0.12 eV/Å and the next step promises under 0.03 eV, or once they are under 0.35 eV/Å and two steps have gained under 0.03 eV.", "check_against_measurements": {"summary": "The calculated electron barriers were compared with 84 published values, for cleanly laid metals and a few silicides on 16 semiconductors, and their difference between two semiconductors under one contact was 0.42 eV off (root mean square), or 0.38 eV without two partly finished cases. Diamond, SiC, GaN and ZnO were then set aside, as their barriers had been 0.6 to 1.2 eV off in separate checks of changing the contact, and on the other eleven it was 0.30 eV off, against 0.58 eV for predicting none, with barriers that were 0.16 eV too low on average, and nearly 0.4 eV on ZnS, ZnTe and CdTe. The difference between two contacts on one III–V crystal was worse than predicting none, and so was that between two nitrides or other such compounds on Si or Ge. On Ge, counting a later comparison, six of the seven contacts that were calculated under 0.35 eV measure 0.49 to 0.60. The ordered alloys, InAs, GaSb, AlSb, AlP, BP, BAs, BeTe, CdSe, the polar faces of CdS, compound contacts on any of these but Si and Ge, hole barriers, interface energies and the effect of changing the face are unchecked.", "properties": {"electron barrier": {"bar": "missed, with an error in a change of 0.42 eV, against a bar of 0.40 and 1.50 for predicting no change, once two partly finished cases are counted", "least_change_taken_as_resolved": "0.45 eV"}}, "failed": {"a barrier's change between two contacts on one III–V crystal": "an error in a change of 0.22 eV, against a bar of 0.40 and 0.17 for predicting no change", "a barrier's change between two nitrides or other such compounds on Si or Ge": "an error in a change of 0.36 eV, against a bar of 0.40 and 0.26 for predicting no change"}}, "notes": ["arsenic's chemical potential is against its layers as r²SCAN relaxed them, which lie much further apart than in grey arsenic", "every interface is clean and at 0 K; the search lets the outer 3 to 4 Å of each crystal mix, which for a reactive metal can take up most or all of the contact, as that may be only 11 Å thick", "the search is short and can miss the lowest arrangement, and the barriers have no image lowering or band bending", "the k-mesh is shifted to leave out the zone's centre, so states at a band's very edge aren't sampled; a negative barrier means that the Fermi level lies in the band, and its size is rough", "VASP supplied the band edges' small steps from the k-mesh to the true extrema, and the spin–orbit shift", "the two mixed elements' chemical potentials differ as the energies of formation of InAs and InP do, or as nearly as the contact allows", "In₂AsP is an ordered crystal, which stands for the alloy with equal parts"], "caution": "Some of these results are doubtful; see the notes after them.", "electron_barrier_eV": -0.17, "hole_barrier_eV": 0.92, "hse06_band_gap_eV": 0.75, "interface_energy_J_per_m2": -1.85, "interface_energy_with_no_reservoir_J_per_m2": -1.58, "values_are": "means over the cells", "cells_without_a_result": 0, "barrier_standard_error_eV": 0.07, "barrier_standard_error_is": "from the 0.14 eV by which such a contact's cells usually scatter", "chemical_potentials_against_the_elements_eV": {"In": -0.37, "As": -0.39, "P": -0.37, "Zr": 0.0}, "cells": [{"contact_face": "(10-11)", "contact_strains_percent": [1.6, -6.8], "area_angstrom2": 90.2, "formula": "As25In45P28Zr54", "electron_barrier_eV": -0.28, "hole_barrier_eV": 1.03, "interface_energy_J_per_m2": -1.95, "rough_electron_barriers_at_the_semiconductors_upper_and_lower_faces_from_the_field_in_its_middle_eV": [-0.17, -0.38], "k_mesh": [4, 2, 1], "largest_force_eV_per_angstrom": 0.102, "relaxation_settled": true, "thickest_mixed_layer_angstrom": 5.7, "contact_atoms": 54, "contact_atoms_over_3.6_angstrom_from_the_semiconductors": 15, "structure_from_the_learned_potential": {"lattice_angstrom": [[4.247, 4.248, 0.0], [-12.742, 8.496, 0.0], [-2.226, -2.55, 41.336]], "species": ["P", "Zr", "Zr", "Zr", "Zr", "Zr", "Zr", "P", "Zr", "Zr", "Zr", "P", "P", "Zr", "P", "P", "In", "Zr", "Zr", "Zr", "P", "Zr", "Zr", "Zr", "In", "In", "Zr", "In", "In", "As", "As", "As", "As", "As", "In", "In", "In", "In", "In", "P", "P", "P", "P", "P", "In", "In", "In", "In", "In", "As", "As", "As", "As", "As", "In", "In", "In", "In", "In", "P", "P", "P", "P", "P", "In", "In", "In", "In", "In", "As", "As", "As", "As", "As", "In", "In", "In", "In", "In", "P", "P", "P", "P", "P", "In", "In", "In", "In", "In", "As", "As", "As", "As", "As", "In", "In", "In", "In", "In", "P", "P", "P", "P", "P", "In", "In", "In", "Zr", "In", "In", "Zr", "Zr", "P", "Zr", "Zr", "Zr", "Zr", "As", "As", "As", "As", "As", "Zr", "Zr", "Zr", "Zr", "Zr", "Zr", "Zr", "Zr", "Zr", "Zr", "Zr", "Zr", "Zr", "Zr", "Zr", "Zr", "Zr", "Zr", "Zr", "Zr", "Zr", "Zr", "Zr", "Zr", "Zr", "Zr", "Zr", "Zr", "Zr", "Zr"], "cartesian_positions_angstrom": [[-8.429, 10.95, -17.793], [0.125, 5.431, -17.41], [-1.346, 8.358, -17.29], [1.44, 2.689, -17.002], [-10.366, 8.204, -17.064], [-0.796, 0.751, -17.113], [-6.66, 9.207, -16.766], [-2.16, 6.066, -16.596], [-7.77, 6.153, -16.424], [-2.367, 3.55, -16.621], [-4.41, 6.988, -16.135], [-8.47, 8.372, -15.23], [-11.655, 9.226, -15.106], [-8.891, 11.015, -15.072], [-5.872, 5.191, -14.738], [-5.091, 9.178, -14.738], [1.626, 4.969, -14.808], [-0.867, 6.829, -14.551], [-0.284, 2.708, -14.209], [-10.212, 7.233, -13.821], [-2.671, 3.77, -14.003], [-6.62, 7.52, -13.612], [-3.407, 8.439, -12.938], [-4.399, 5.08, -12.528], [4.117, 4.505, -12.282], [-8.423, 9.775, -12.304], [-2.649, 2.021, -12.043], [-1.46, 5.962, -11.882], [-8.404, 6.58, -11.36], [-6.096, 8.441, -10.907], [-6.361, 4.389, -10.606], [-10.473, 8.482, -10.776], [1.951, 4.158, -10.552], [-2.862, 4.186, -10.366], [-6.389, 10.585, -9.034], [-2.114, 6.474, -8.919], [-6.336, 6.455, -8.942], [2.127, 2.066, -8.973], [-2.126, 2.027, -8.892], [-8.495, 6.372, -7.501], [0.0, 6.372, -7.501], [-4.247, 6.372, -7.501], [-8.495, 10.62, -7.501], [0.0, 2.124, -7.501], [-8.495, 8.496, -6.048], [-4.247, 4.248, -6.048], [-4.247, 8.496, -6.048], [0.0, 0.0, -6.048], [0.0, 4.248, -6.048], [-10.618, 8.496, -4.501], [-6.371, 4.248, -4.501], [-6.371, 8.496, -4.501], [2.124, 4.248, -4.501], [-2.124, 4.248, -4.501], [-6.371, 10.62, -2.952], [-2.124, 6.372, -2.952], [-6.371, 6.372, -2.952], [2.124, 2.124, -2.952], [-2.124, 2.124, -2.952], [-8.495, 6.372, -1.5], [0.0, 6.372, -1.5], [-4.247, 6.372, -1.5], [-8.495, 10.62, -1.5], [0.0, 2.124, -1.5], [-8.495, 8.496, -0.047], [-4.247, 4.248, -0.047], [-4.247, 8.496, -0.047], [0.0, 0.0, -0.047], [0.0, 4.248, -0.047], [-10.618, 8.496, 1.5], [-6.371, 4.248, 1.5], [-6.371, 8.496, 1.5], [2.124, 4.248, 1.5], [-2.124, 4.248, 1.5], [-6.371, 10.62, 3.048], [-2.124, 6.372, 3.048], [-6.371, 6.372, 3.048], [2.124, 2.124, 3.048], [-2.124, 2.124, 3.048], [-8.495, 6.372, 4.501], [0.0, 6.372, 4.501], [-4.247, 6.372, 4.501], [-8.495, 10.62, 4.501], [0.0, 2.124, 4.501], [-8.495, 8.496, 5.954], [-4.247, 4.248, 5.954], [-4.247, 8.496, 5.954], [0.0, 0.0, 5.954], [0.0, 4.248, 5.954], [-10.618, 8.496, 7.501], [-6.371, 4.248, 7.501], [-6.371, 8.496, 7.501], [2.124, 4.248, 7.501], [-2.124, 4.248, 7.501], [-6.434, 10.631, 8.997], [-2.013, 6.336, 9.078], [-6.381, 6.379, 8.927], [2.086, 2.154, 9.086], [-2.168, 2.108, 9.128], [-8.49, 6.211, 10.345], [-4.308, 6.254, 10.365], [-0.026, 2.35, 10.567], [-8.501, 11.045, 10.654], [0.108, 6.13, 10.909], [-5.221, 4.294, 11.845], [-4.093, 8.268, 11.946], [-8.535, 8.202, 11.921], [-12.092, 8.999, 12.17], [-2.364, 5.406, 12.375], [-6.381, 10.2, 12.348], [0.372, 3.882, 12.698], [-9.39, 10.893, 13.269], [2.65, 4.891, 13.703], [-3.216, 2.666, 13.434], [-6.116, 7.908, 14.406], [-2.404, 7.828, 14.363], [-10.002, 7.892, 14.501], [1.123, 1.826, 14.545], [-0.818, 5.402, 14.71], [-4.455, 5.715, 14.98], [-8.196, 5.809, 15.138], [-7.881, 9.898, 15.181], [1.38, 4.447, 16.038], [-1.123, 2.67, 15.857], [-0.19, 7.369, 16.551], [-12.51, 8.261, 16.215], [-7.986, 7.894, 17.134], [-6.186, 5.598, 17.146], [-10.089, 10.152, 16.8], [-4.167, 7.833, 17.031], [-2.474, 5.335, 16.887], [-5.998, 10.198, 17.101], [-0.366, 4.857, 19.009], [-1.906, 7.53, 19.274], [-8.116, 5.77, 19.639], [-10.382, 8.195, 19.194], [0.302, 1.953, 18.528], [-2.758, 2.913, 19.17], [-4.29, 5.668, 19.763], [-6.045, 8.002, 19.551], [-8.163, 10.302, 19.333], [2.521, 4.075, 19.043], [-2.061, 4.986, 21.615], [-3.846, 8.179, 22.217], [-6.255, 10.09, 21.912], [-12.392, 8.324, 21.492], [-0.388, 2.616, 21.313], [-4.863, 3.36, 22.224], [-6.195, 6.231, 22.276], [-8.519, 8.056, 21.694], [2.535, 1.988, 21.562], [1.318, 5.011, 21.827]]}, "structure_relaxed_in_r2scan": {"lattice_angstrom": [[4.247, 4.248, 0.0], [-12.742, 8.496, 0.0], [-2.33, -2.583, 41.339]], "species": ["P", "Zr", "Zr", "Zr", "Zr", "Zr", "Zr", "P", "Zr", "Zr", "Zr", "P", "P", "Zr", "P", "P", "In", "Zr", "Zr", "Zr", "P", "Zr", "Zr", "Zr", "In", "In", "Zr", "In", "In", "As", "As", "As", "As", "As", "In", "In", "In", "In", "In", "P", "P", "P", "P", "P", "In", "In", "In", "In", "In", "As", "As", "As", "As", "As", "In", "In", "In", "In", "In", "P", "P", "P", "P", "P", "In", "In", "In", "In", "In", "As", "As", "As", "As", "As", "In", "In", "In", "In", "In", "P", "P", "P", "P", "P", "In", "In", "In", "In", "In", "As", "As", "As", "As", "As", "In", "In", "In", "In", "In", "P", "P", "P", "P", "P", "In", "In", "In", "Zr", "In", "In", "Zr", "Zr", "P", "Zr", "Zr", "Zr", "Zr", "As", "As", "As", "As", "As", "Zr", "Zr", "Zr", "Zr", "Zr", "Zr", "Zr", "Zr", "Zr", "Zr", "Zr", "Zr", "Zr", "Zr", "Zr", "Zr", "Zr", "Zr", "Zr", "Zr", "Zr", "Zr", "Zr", "Zr", "Zr", "Zr", "Zr", "Zr", "Zr", "Zr"], "cartesian_positions_angstrom": [[-8.347, 11.023, -17.765], [0.187, 5.412, -17.458], [-1.3, 8.4, -17.305], [1.4, 2.732, -16.957], [-10.347, 8.255, -17.01], [-0.764, 0.77, -17.122], [-6.644, 9.205, -16.773], [-2.162, 6.077, -16.661], [-7.789, 6.149, -16.402], [-2.3, 3.525, -16.617], [-4.416, 7.022, -16.098], [-8.45, 8.376, -15.234], [-11.702, 9.26, -15.084], [-8.899, 11.006, -15.046], [-5.865, 5.187, -14.733], [-5.08, 9.185, -14.723], [1.666, 4.988, -14.801], [-0.907, 6.821, -14.573], [-0.269, 2.795, -14.162], [-10.189, 7.211, -13.837], [-2.727, 3.778, -14.029], [-6.626, 7.529, -13.631], [-3.422, 8.47, -12.905], [-4.386, 5.147, -12.524], [4.066, 4.466, -12.359], [-8.387, 9.802, -12.249], [-2.626, 2.099, -12.047], [-1.336, 5.909, -11.92], [-8.352, 6.624, -11.33], [-6.003, 8.396, -10.946], [-6.311, 4.343, -10.587], [-10.503, 8.452, -10.805], [1.903, 4.187, -10.581], [-2.751, 4.26, -10.391], [-6.411, 10.549, -9.087], [-2.124, 6.481, -8.913], [-6.337, 6.456, -8.97], [2.141, 2.049, -9.022], [-2.12, 2.033, -8.903], [-8.495, 6.372, -7.501], [0.0, 6.372, -7.501], [-4.247, 6.372, -7.501], [-8.495, 10.62, -7.501], [0.0, 2.124, -7.501], [-8.495, 8.496, -6.048], [-4.247, 4.248, -6.048], [-4.247, 8.496, -6.048], [0.0, 0.0, -6.048], [0.0, 4.248, -6.048], [-10.618, 8.496, -4.501], [-6.371, 4.248, -4.501], [-6.371, 8.496, -4.501], [2.124, 4.248, -4.501], [-2.124, 4.248, -4.501], [-6.371, 10.62, -2.952], [-2.124, 6.372, -2.952], [-6.371, 6.372, -2.952], [2.124, 2.124, -2.952], [-2.124, 2.124, -2.952], [-8.495, 6.372, -1.5], [0.0, 6.372, -1.5], [-4.247, 6.372, -1.5], [-8.495, 10.62, -1.5], [0.0, 2.124, -1.5], [-8.495, 8.496, -0.047], [-4.247, 4.248, -0.047], [-4.247, 8.496, -0.047], [0.0, 0.0, -0.047], [0.0, 4.248, -0.047], [-10.618, 8.496, 1.5], [-6.371, 4.248, 1.5], [-6.371, 8.496, 1.5], [2.124, 4.248, 1.5], [-2.124, 4.248, 1.5], [-6.371, 10.62, 3.048], [-2.124, 6.372, 3.048], [-6.371, 6.372, 3.048], [2.124, 2.124, 3.048], [-2.124, 2.124, 3.048], [-8.495, 6.372, 4.501], [0.0, 6.372, 4.501], [-4.247, 6.372, 4.501], [-8.495, 10.62, 4.501], [0.0, 2.124, 4.501], [-8.495, 8.496, 5.954], [-4.247, 4.248, 5.954], [-4.247, 8.496, 5.954], [0.0, 0.0, 5.954], [0.0, 4.248, 5.954], [-10.618, 8.496, 7.501], [-6.371, 4.248, 7.501], [-6.371, 8.496, 7.501], [2.124, 4.248, 7.501], [-2.124, 4.248, 7.501], [-6.419, 10.634, 9.015], [-2.006, 6.338, 9.106], [-6.395, 6.378, 8.937], [2.12, 2.154, 9.097], [-2.141, 2.108, 9.165], [-8.494, 6.255, 10.375], [-4.32, 6.262, 10.351], [0.015, 2.32, 10.574], [-8.469, 10.985, 10.665], [0.1, 6.117, 10.912], [-5.19, 4.28, 11.821], [-4.01, 8.261, 11.965], [-8.564, 8.275, 11.91], [-11.992, 8.98, 12.198], [-2.383, 5.404, 12.418], [-6.324, 10.135, 12.381], [0.42, 3.885, 12.667], [-9.322, 10.944, 13.319], [2.641, 4.922, 13.683], [-3.238, 2.718, 13.546], [-6.111, 7.824, 14.379], [-2.306, 7.806, 14.356], [-9.956, 7.87, 14.474], [1.189, 1.829, 14.511], [-0.812, 5.332, 14.717], [-4.422, 5.689, 14.968], [-8.154, 5.782, 15.147], [-7.791, 9.855, 15.187], [1.44, 4.373, 16.016], [-1.098, 2.628, 15.764], [-0.197, 7.305, 16.616], [-12.469, 8.258, 16.128], [-7.966, 7.88, 17.198], [-6.08, 5.622, 17.193], [-10.037, 10.098, 16.782], [-4.082, 7.852, 17.085], [-2.474, 5.223, 16.845], [-5.96, 10.195, 17.186], [-0.422, 4.874, 19.024], [-1.846, 7.592, 19.241], [-8.109, 5.761, 19.685], [-10.422, 8.228, 19.252], [0.282, 1.972, 18.406], [-2.779, 2.888, 19.299], [-4.183, 5.732, 19.842], [-6.016, 7.955, 19.591], [-8.189, 10.285, 19.327], [2.46, 4.092, 19.069], [-2.045, 4.902, 21.681], [-4.038, 8.211, 22.271], [-6.3, 10.221, 21.776], [-12.483, 8.332, 21.497], [-0.396, 2.536, 21.224], [-5.03, 3.31, 22.189], [-6.243, 6.105, 22.329], [-8.412, 8.083, 21.756], [2.531, 1.979, 21.567], [1.229, 4.994, 21.814]]}}, {"contact_face": "(0001)", "contact_strains_percent": [2.9, -3.9], "area_angstrom2": 108.3, "formula": "As31In54P33Zr67", "electron_barrier_eV": -0.09, "hole_barrier_eV": 0.85, "interface_energy_J_per_m2": -1.83, "rough_electron_barriers_at_the_semiconductors_upper_and_lower_faces_from_the_field_in_its_middle_eV": [-0.02, -0.17], "k_mesh": [4, 2, 1], "largest_force_eV_per_angstrom": 0.091, "relaxation_settled": true, "thickest_mixed_layer_angstrom": 4.4, "contact_atoms": 67, "contact_atoms_over_3.6_angstrom_from_the_semiconductors": 24, "structure_from_the_learned_potential": {"lattice_angstrom": [[8.495, 4.248, 0.0], [-8.495, 8.496, 0.0], [-0.887, -0.035, 42.572]], "species": ["Zr", "Zr", "Zr", "Zr", "Zr", "Zr", "Zr", "Zr", "Zr", "Zr", "Zr", "Zr", "P", "P", "P", "P", "P", "P", "P", "Zr", "Zr", "Zr", "Zr", "Zr", "Zr", "Zr", "Zr", "In", "As", "Zr", "In", "In", "In", "In", "In", "Zr", "As", "As", "As", "As", "As", "As", "In", "In", "In", "In", "In", "In", "P", "P", "P", "P", "P", "P", "In", "In", "In", "In", "In", "In", "As", "As", "As", "As", "As", "As", "In", "In", "In", "In", "In", "In", "P", "P", "P", "P", "P", "P", "In", "In", "In", "In", "In", "In", "As", "As", "As", "As", "As", "As", "In", "In", "In", "In", "In", "In", "P", "P", "P", "P", "P", "P", "In", "In", "In", "In", "In", "In", "As", "As", "As", "As", "As", "As", "In", "In", "In", "In", "In", "In", "P", "P", "P", "P", "P", "P", "In", "In", "In", "In", "In", "In", "P", "As", "Zr", "Zr", "Zr", "Zr", "Zr", "Zr", "Zr", "Zr", "Zr", "As", "As", "As", "As", "As", "P", "Zr", "Zr", "Zr", "Zr", "Zr", "Zr", "Zr", "Zr", "Zr", "Zr", "Zr", "Zr", "Zr", "Zr", "Zr", "Zr", "Zr", "Zr", "Zr", "Zr", "Zr", "Zr", "Zr", "Zr", "Zr", "Zr", "Zr", "Zr", "Zr", "Zr", "Zr", "Zr", "Zr", "Zr", "Zr", "Zr"], "cartesian_positions_angstrom": [[-0.082, 11.02, -17.64], [5.875, 4.31, -17.968], [-2.221, 3.048, -17.494], [0.626, 1.392, -17.536], [3.308, 5.917, -17.536], [0.221, 7.752, -17.582], [-5.459, 4.833, -17.767], [-2.655, 9.401, -17.878], [-5.688, 7.874, -17.202], [0.407, 4.487, -16.594], [-2.695, 6.231, -16.912], [3.479, 2.53, -16.356], [6.147, 2.906, -15.806], [4.462, 8.007, -15.789], [-0.622, 6.492, -15.36], [-3.728, 8.495, -15.535], [-0.763, 2.266, -15.38], [1.424, 9.91, -15.721], [2.597, 4.746, -15.226], [-0.014, 12.383, -14.898], [1.92, 7.303, -14.934], [-1.073, 9.069, -15.07], [5.164, 5.409, -14.927], [-4.652, 6.044, -14.608], [1.398, 2.706, -14.006], [-1.804, 4.419, -14.231], [-3.376, 10.426, -13.574], [-5.77, 8.564, -13.341], [-0.897, 10.717, -12.814], [1.48, 9.764, -12.875], [4.063, 7.771, -12.723], [4.337, 4.628, -12.136], [-0.26, 7.2, -12.474], [0.01, 0.638, -11.919], [-0.012, 4.282, -11.848], [-4.198, 6.517, -11.361], [-2.259, 8.367, -10.821], [-2.398, 4.301, -10.649], [-6.203, 8.336, -10.502], [2.324, 8.624, -10.58], [2.234, 4.225, -10.512], [6.377, 4.336, -10.411], [2.15, 6.424, -8.997], [-6.41, 6.335, -8.84], [-2.124, 10.536, -9.045], [-2.159, 2.221, -8.926], [-2.096, 6.421, -8.944], [2.159, 2.055, -8.959], [4.247, 6.372, -7.501], [-4.247, 6.372, -7.501], [0.0, 10.62, -7.501], [0.0, 2.124, -7.501], [0.0, 6.372, -7.501], [4.247, 2.124, -7.501], [-4.247, 4.248, -6.048], [-4.247, 8.496, -6.048], [0.0, 0.0, -6.048], [0.0, 4.248, -6.048], [0.0, 8.496, -6.048], [4.247, 4.248, -6.048], [2.124, 8.496, -4.501], [-6.371, 8.496, -4.501], [6.371, 4.248, -4.501], [-2.124, 4.248, -4.501], [-2.124, 8.496, -4.501], [2.124, 4.248, -4.501], [2.124, 6.372, -2.952], [-6.371, 6.372, -2.952], [-2.124, 10.62, -2.952], [-2.124, 2.124, -2.952], [-2.124, 6.372, -2.952], [2.124, 2.124, -2.952], [4.247, 6.372, -1.5], [-4.247, 6.372, -1.5], [0.0, 10.62, -1.5], [0.0, 2.124, -1.5], [0.0, 6.372, -1.5], [4.247, 2.124, -1.5], [-4.247, 4.248, -0.047], [-4.247, 8.496, -0.047], [0.0, 0.0, -0.047], [0.0, 4.248, -0.047], [0.0, 8.496, -0.047], [4.247, 4.248, -0.047], [2.124, 8.496, 1.5], [-6.371, 8.496, 1.5], [6.371, 4.248, 1.5], [-2.124, 4.248, 1.5], [-2.124, 8.496, 1.5], [2.124, 4.248, 1.5], [2.124, 6.372, 3.048], [-6.371, 6.372, 3.048], [-2.124, 10.62, 3.048], [-2.124, 2.124, 3.048], [-2.124, 6.372, 3.048], [2.124, 2.124, 3.048], [4.247, 6.372, 4.501], [-4.247, 6.372, 4.501], [0.0, 10.62, 4.501], [0.0, 2.124, 4.501], [0.0, 6.372, 4.501], [4.247, 2.124, 4.501], [-4.247, 4.248, 5.954], [-4.247, 8.496, 5.954], [0.0, 0.0, 5.954], [0.0, 4.248, 5.954], [0.0, 8.496, 5.954], [4.247, 4.248, 5.954], [2.124, 8.496, 7.501], [-6.371, 8.496, 7.501], [6.371, 4.248, 7.501], [-2.124, 4.248, 7.501], [-2.124, 8.496, 7.501], [2.124, 4.248, 7.501], [2.086, 6.372, 8.97], [-6.358, 6.369, 9.011], [-2.097, 10.611, 9.01], [-2.108, 2.149, 9.069], [-2.1, 6.366, 9.107], [2.055, 2.122, 9.098], [0.025, 10.5, 10.416], [4.18, 6.467, 10.452], [0.078, 6.323, 10.504], [4.316, 2.2, 10.526], [-4.256, 6.369, 10.572], [-0.092, 2.078, 10.672], [-5.13, 8.538, 11.719], [3.582, 4.418, 11.788], [0.573, 4.301, 12.013], [3.446, 8.477, 11.915], [-8.082, 8.211, 11.941], [0.374, 8.437, 11.983], [-2.189, 8.453, 12.448], [-2.231, 4.216, 12.787], [-3.36, 10.625, 13.148], [-1.076, 1.836, 13.372], [-3.537, 6.518, 13.458], [-6.367, 8.507, 14.403], [2.541, 3.76, 14.448], [1.995, 9.197, 14.548], [-1.237, 8.674, 14.782], [4.636, 7.384, 14.692], [-0.631, 4.524, 14.956], [5.313, 4.659, 14.574], [-3.935, 9.28, 15.441], [2.03, 6.459, 15.019], [0.024, 11.037, 15.028], [0.695, 2.097, 15.476], [-2.237, 6.526, 15.816], [-2.388, 11.346, 16.511], [-1.937, 1.917, 16.685], [0.214, 6.636, 16.985], [-4.892, 6.725, 16.616], [3.551, 5.069, 16.976], [3.046, 1.677, 17.462], [-2.542, 8.375, 17.801], [-2.443, 4.72, 17.622], [0.369, 0.014, 17.246], [3.05, 8.027, 17.411], [0.56, 3.646, 17.769], [0.492, 9.641, 17.471], [-0.523, 7.464, 19.754], [2.122, 8.966, 20.325], [-0.994, 10.71, 19.668], [4.719, 3.695, 19.335], [2.015, 5.76, 19.673], [-3.613, 6.124, 20.028], [-6.392, 7.641, 19.51], [-1.038, 1.254, 19.592], [4.829, 6.954, 19.736], [-4.074, 9.344, 20.414], [1.76, 2.437, 20.308], [-0.884, 4.395, 20.421], [-2.22, 7.995, 22.209], [0.18, 9.702, 22.457], [6.007, 2.908, 22.187], [3.402, 4.655, 22.06], [0.723, 6.635, 22.445], [-5.152, 6.883, 22.634], [0.516, -0.067, 22.235], [-2.041, 1.879, 22.345], [-4.757, 3.448, 22.508], [2.839, 1.669, 23.144], [0.558, 3.575, 23.077], [-2.232, 5.163, 23.03]]}, "structure_relaxed_in_r2scan": {"lattice_angstrom": [[8.495, 4.248, 0.0], [-8.495, 8.496, 0.0], [-0.918, 0.008, 42.56]], "species": ["Zr", "Zr", "Zr", "Zr", "Zr", "Zr", "Zr", "Zr", "Zr", "Zr", "Zr", "Zr", "P", "P", "P", "P", "P", "P", "P", "Zr", "Zr", "Zr", "Zr", "Zr", "Zr", "Zr", "Zr", "In", "As", "Zr", "In", "In", "In", "In", "In", "Zr", "As", "As", "As", "As", "As", "As", "In", "In", "In", "In", "In", "In", "P", "P", "P", "P", "P", "P", "In", "In", "In", "In", "In", "In", "As", "As", "As", "As", "As", "As", "In", "In", "In", "In", "In", "In", "P", "P", "P", "P", "P", "P", "In", "In", "In", "In", "In", "In", "As", "As", "As", "As", "As", "As", "In", "In", "In", "In", "In", "In", "P", "P", "P", "P", "P", "P", "In", "In", "In", "In", "In", "In", "As", "As", "As", "As", "As", "As", "In", "In", "In", "In", "In", "In", "P", "P", "P", "P", "P", "P", "In", "In", "In", "In", "In", "In", "P", "As", "Zr", "Zr", "Zr", "Zr", "Zr", "Zr", "Zr", "Zr", "Zr", "As", "As", "As", "As", "As", "P", "Zr", "Zr", "Zr", "Zr", "Zr", "Zr", "Zr", "Zr", "Zr", "Zr", "Zr", "Zr", "Zr", "Zr", "Zr", "Zr", "Zr", "Zr", "Zr", "Zr", "Zr", "Zr", "Zr", "Zr", "Zr", "Zr", "Zr", "Zr", "Zr", "Zr", "Zr", "Zr", "Zr", "Zr", "Zr", "Zr"], "cartesian_positions_angstrom": [[-0.036, 11.01, -17.694], [6.023, 4.363, -17.951], [-2.284, 3.053, -17.538], [0.578, 1.362, -17.567], [3.308, 5.881, -17.555], [0.185, 7.727, -17.571], [-5.506, 4.778, -17.766], [-2.626, 9.423, -17.922], [-5.686, 7.866, -17.314], [0.38, 4.462, -16.643], [-2.728, 6.208, -16.974], [3.473, 2.458, -16.363], [6.107, 2.911, -15.824], [4.406, 7.967, -15.783], [-0.67, 6.453, -15.373], [-3.748, 8.476, -15.58], [-0.85, 2.239, -15.446], [1.388, 9.864, -15.736], [2.599, 4.688, -15.257], [-0.048, 12.361, -14.931], [1.868, 7.238, -14.922], [-1.12, 9.064, -15.079], [5.151, 5.412, -14.88], [-4.634, 6.048, -14.623], [1.294, 2.689, -14.077], [-1.844, 4.402, -14.261], [-3.434, 10.45, -13.62], [-5.802, 8.572, -13.474], [-0.934, 10.687, -12.838], [1.495, 9.822, -12.921], [4.038, 7.747, -12.76], [4.312, 4.612, -12.135], [-0.261, 7.272, -12.423], [-0.03, 0.534, -11.958], [-0.016, 4.356, -11.896], [-4.175, 6.493, -11.424], [-2.282, 8.364, -10.758], [-2.383, 4.315, -10.623], [-6.182, 8.347, -10.572], [2.266, 8.599, -10.613], [2.207, 4.233, -10.508], [6.356, 4.33, -10.393], [2.148, 6.423, -8.996], [-6.397, 6.346, -8.878], [-2.127, 10.533, -9.039], [-2.156, 2.23, -8.929], [-2.101, 6.409, -8.925], [2.166, 2.04, -8.98], [4.247, 6.372, -7.501], [-4.247, 6.372, -7.501], [0.0, 10.62, -7.501], [0.0, 2.124, -7.501], [0.0, 6.372, -7.501], [4.247, 2.124, -7.501], [-4.247, 4.248, -6.048], [-4.247, 8.496, -6.048], [0.0, 0.0, -6.048], [0.0, 4.248, -6.048], [0.0, 8.496, -6.048], [4.247, 4.248, -6.048], [2.124, 8.496, -4.501], [-6.371, 8.496, -4.501], [6.371, 4.248, -4.501], [-2.124, 4.248, -4.501], [-2.124, 8.496, -4.501], [2.124, 4.248, -4.501], [2.124, 6.372, -2.952], [-6.371, 6.372, -2.952], [-2.124, 10.62, -2.952], [-2.124, 2.124, -2.952], [-2.124, 6.372, -2.952], [2.124, 2.124, -2.952], [4.247, 6.372, -1.5], [-4.247, 6.372, -1.5], [0.0, 10.62, -1.5], [0.0, 2.124, -1.5], [0.0, 6.372, -1.5], [4.247, 2.124, -1.5], [-4.247, 4.248, -0.047], [-4.247, 8.496, -0.047], [0.0, 0.0, -0.047], [0.0, 4.248, -0.047], [0.0, 8.496, -0.047], [4.247, 4.248, -0.047], [2.124, 8.496, 1.5], [-6.371, 8.496, 1.5], [6.371, 4.248, 1.5], [-2.124, 4.248, 1.5], [-2.124, 8.496, 1.5], [2.124, 4.248, 1.5], [2.124, 6.372, 3.048], [-6.371, 6.372, 3.048], [-2.124, 10.62, 3.048], [-2.124, 2.124, 3.048], [-2.124, 6.372, 3.048], [2.124, 2.124, 3.048], [4.247, 6.372, 4.501], [-4.247, 6.372, 4.501], [0.0, 10.62, 4.501], [0.0, 2.124, 4.501], [0.0, 6.372, 4.501], [4.247, 2.124, 4.501], [-4.247, 4.248, 5.954], [-4.247, 8.496, 5.954], [0.0, 0.0, 5.954], [0.0, 4.248, 5.954], [0.0, 8.496, 5.954], [4.247, 4.248, 5.954], [2.124, 8.496, 7.501], [-6.371, 8.496, 7.501], [6.371, 4.248, 7.501], [-2.124, 4.248, 7.501], [-2.124, 8.496, 7.501], [2.124, 4.248, 7.501], [2.089, 6.372, 8.981], [-6.372, 6.367, 9.026], [-2.12, 10.602, 9.039], [-2.103, 2.151, 9.082], [-2.115, 6.366, 9.121], [2.04, 2.122, 9.11], [0.015, 10.469, 10.421], [4.182, 6.495, 10.442], [0.073, 6.307, 10.507], [4.27, 2.167, 10.542], [-4.282, 6.373, 10.567], [-0.077, 2.074, 10.691], [-5.187, 8.51, 11.769], [3.628, 4.433, 11.768], [0.613, 4.297, 12.022], [3.443, 8.498, 11.928], [-8.162, 8.144, 12.005], [0.377, 8.408, 12.002], [-2.196, 8.436, 12.483], [-2.248, 4.252, 12.837], [-3.449, 10.569, 13.206], [-0.995, 1.895, 13.355], [-3.55, 6.524, 13.506], [-6.37, 8.513, 14.437], [2.544, 3.76, 14.417], [1.98, 9.196, 14.543], [-1.189, 8.698, 14.8], [4.621, 7.384, 14.684], [-0.586, 4.566, 14.936], [5.334, 4.647, 14.544], [-3.919, 9.229, 15.493], [2.013, 6.416, 14.992], [0.065, 11.076, 15.077], [0.706, 2.105, 15.52], [-2.21, 6.551, 15.815], [-2.385, 11.345, 16.537], [-1.95, 1.922, 16.666], [0.233, 6.674, 16.998], [-4.861, 6.646, 16.623], [3.552, 5.065, 16.978], [3.07, 1.704, 17.5], [-2.494, 8.353, 17.798], [-2.389, 4.726, 17.616], [0.324, 0.023, 17.27], [3.073, 7.994, 17.407], [0.558, 3.673, 17.799], [0.495, 9.645, 17.474], [-0.498, 7.454, 19.778], [2.133, 8.992, 20.266], [-0.972, 10.672, 19.619], [4.76, 3.756, 19.347], [2.06, 5.785, 19.709], [-3.604, 6.105, 19.996], [-6.372, 7.69, 19.492], [-1.041, 1.299, 19.545], [4.84, 6.985, 19.731], [-3.966, 9.398, 20.373], [1.788, 2.439, 20.277], [-0.787, 4.376, 20.47], [-2.222, 7.94, 22.236], [0.156, 9.709, 22.418], [6.053, 3.001, 22.145], [3.463, 4.706, 22.1], [0.696, 6.584, 22.472], [-5.172, 6.946, 22.554], [0.492, 0.003, 22.226], [-2.064, 1.935, 22.286], [-4.829, 3.49, 22.488], [2.901, 1.709, 23.086], [0.569, 3.498, 23.069], [-2.204, 5.128, 23.006]]}}, {"contact_face": "(0001)", "contact_strains_percent": [6.9, 2.9], "area_angstrom2": 90.2, "formula": "As26In45P27Zr53", "electron_barrier_eV": -0.15, "hole_barrier_eV": 0.9, "interface_energy_J_per_m2": -1.99, "rough_electron_barriers_at_the_semiconductors_upper_and_lower_faces_from_the_field_in_its_middle_eV": [-0.29, -0.02], "depth_of_the_deepest_atom_whose_bonding_differs_from_the_bulks_angstrom": 4.3, "k_mesh": [4, 2, 1], "largest_force_eV_per_angstrom": 0.107, "relaxation_settled": true, "thickest_mixed_layer_angstrom": 3.4, "contact_atoms": 53, "contact_atoms_over_3.6_angstrom_from_the_semiconductors": 18, "structure_from_the_learned_potential": {"lattice_angstrom": [[4.247, 4.248, 0.0], [-12.742, 8.496, 0.0], [3.685, -3.883, 41.822]], "species": ["Zr", "Zr", "Zr", "Zr", "Zr", "Zr", "Zr", "Zr", "Zr", "P", "P", "P", "P", "As", "Zr", "Zr", "Zr", "Zr", "Zr", "Zr", "Zr", "Zr", "P", "P", "Zr", "In", "In", "In", "In", "In", "As", "As", "As", "As", "As", "In", "In", "In", "In", "In", "P", "P", "P", "P", "P", "In", "In", "In", "In", "In", "As", "As", "As", "As", "As", "In", "In", "In", "In", "In", "P", "P", "P", "P", "P", "In", "In", "In", "In", "In", "As", "As", "As", "As", "As", "In", "In", "In", "In", "In", "P", "P", "P", "P", "P", "In", "In", "In", "In", "In", "As", "As", "As", "As", "As", "In", "In", "In", "In", "In", "P", "P", "P", "P", "In", "In", "P", "In", "In", "In", "Zr", "Zr", "Zr", "Zr", "Zr", "Zr", "Zr", "Zr", "As", "As", "As", "P", "As", "As", "Zr", "Zr", "Zr", "Zr", "Zr", "Zr", "Zr", "Zr", "Zr", "Zr", "Zr", "Zr", "Zr", "Zr", "Zr", "Zr", "Zr", "Zr", "Zr", "Zr", "Zr", "Zr", "Zr", "Zr", "Zr", "Zr", "Zr"], "cartesian_positions_angstrom": [[-8.326, 6.694, -17.79], [-4.876, 7.74, -17.797], [3.465, 4.089, -17.664], [0.509, 3.185, -17.257], [-10.42, 8.958, -17.593], [-5.753, 4.676, -17.494], [-2.294, 5.616, -17.523], [-7.23, 9.992, -17.34], [-3.154, 2.527, -17.16], [-1.01, 1.728, -15.9], [-2.991, 7.59, -15.983], [-0.376, 5.09, -15.872], [-9.727, 10.801, -15.854], [-6.578, 6.946, -15.619], [-4.775, 9.275, -15.089], [-8.778, 8.377, -15.008], [-4.276, 5.785, -14.888], [1.757, 4.556, -14.528], [1.032, 1.463, -14.392], [-1.001, 7.018, -14.438], [-1.832, 3.559, -14.326], [-7.472, 11.211, -14.39], [-9.42, 6.667, -13.09], [0.843, 6.285, -12.797], [-6.871, 6.524, -12.802], [-4.133, 7.937, -12.418], [-4.071, 4.673, -12.123], [-8.581, 9.297, -12.087], [0.199, 3.734, -11.97], [4.119, 4.072, -11.994], [-6.379, 4.366, -10.714], [-6.35, 8.376, -10.712], [-2.013, 4.312, -10.524], [-10.642, 8.565, -10.506], [2.158, 4.173, -10.286], [-6.36, 10.619, -9.028], [-2.093, 6.454, -8.988], [-6.397, 6.417, -8.942], [2.117, 2.038, -8.831], [-2.136, 2.184, -8.946], [-8.495, 6.372, -7.501], [0.0, 6.372, -7.501], [-4.247, 6.372, -7.501], [-8.495, 10.62, -7.501], [0.0, 2.124, -7.501], [-8.495, 8.496, -6.048], [-4.247, 4.248, -6.048], [-4.247, 8.496, -6.048], [0.0, 0.0, -6.048], [0.0, 4.248, -6.048], [-10.618, 8.496, -4.501], [-6.371, 4.248, -4.501], [-6.371, 8.496, -4.501], [2.124, 4.248, -4.501], [-2.124, 4.248, -4.501], [-6.371, 10.62, -2.952], [-2.124, 6.372, -2.952], [-6.371, 6.372, -2.952], [2.124, 2.124, -2.952], [-2.124, 2.124, -2.952], [-8.495, 6.372, -1.5], [0.0, 6.372, -1.5], [-4.247, 6.372, -1.5], [-8.495, 10.62, -1.5], [0.0, 2.124, -1.5], [-8.495, 8.496, -0.047], [-4.247, 4.248, -0.047], [-4.247, 8.496, -0.047], [0.0, 0.0, -0.047], [0.0, 4.248, -0.047], [-10.618, 8.496, 1.5], [-6.371, 4.248, 1.5], [-6.371, 8.496, 1.5], [2.124, 4.248, 1.5], [-2.124, 4.248, 1.5], [-6.371, 10.62, 3.048], [-2.124, 6.372, 3.048], [-6.371, 6.372, 3.048], [2.124, 2.124, 3.048], [-2.124, 2.124, 3.048], [-8.495, 6.372, 4.501], [0.0, 6.372, 4.501], [-4.247, 6.372, 4.501], [-8.495, 10.62, 4.501], [0.0, 2.124, 4.501], [-8.495, 8.496, 5.954], [-4.247, 4.248, 5.954], [-4.247, 8.496, 5.954], [0.0, 0.0, 5.954], [0.0, 4.248, 5.954], [-10.618, 8.496, 7.501], [-6.371, 4.248, 7.501], [-6.371, 8.496, 7.501], [2.124, 4.248, 7.501], [-2.124, 4.248, 7.501], [-6.361, 10.609, 9.007], [-2.066, 6.388, 9.127], [-6.337, 6.349, 9.092], [1.99, 2.148, 8.992], [-2.0, 2.15, 9.008], [-8.568, 10.388, 10.374], [-8.532, 6.091, 10.51], [0.167, 6.633, 10.532], [-0.009, 2.292, 10.821], [-4.376, 5.184, 10.915], [-5.387, 8.19, 11.769], [-2.607, 7.272, 11.706], [-12.29, 8.19, 11.911], [-8.408, 8.298, 11.928], [1.877, 5.252, 11.979], [-10.535, 10.568, 12.142], [-7.121, 5.441, 12.844], [-0.226, 7.212, 13.118], [-0.708, 3.439, 13.358], [-3.892, 6.306, 13.711], [-10.313, 8.119, 14.253], [-6.485, 8.384, 14.502], [2.811, 3.994, 14.403], [0.85, 1.764, 14.77], [-8.051, 10.582, 14.84], [-8.452, 6.327, 15.086], [-2.812, 4.228, 14.743], [-2.103, 7.938, 14.851], [0.453, 5.238, 14.893], [-1.608, 5.814, 16.498], [-4.055, 8.182, 16.67], [-2.269, 2.423, 16.524], [-4.736, 4.862, 16.583], [-9.609, 9.779, 16.893], [-8.27, 12.761, 16.913], [-6.218, 10.444, 16.998], [0.855, 3.501, 16.979], [-7.079, 7.3, 17.312], [-5.577, 8.858, 19.628], [-6.66, 4.985, 19.192], [-8.122, 10.878, 19.449], [-9.224, 7.799, 19.411], [2.408, 4.909, 19.225], [1.365, 1.537, 19.508], [-0.05, 7.033, 19.02], [-1.236, 3.912, 19.153], [-3.623, 6.23, 19.133], [-7.15, 7.046, 21.666], [-3.67, 8.039, 21.819], [-9.166, 9.684, 22.016], [-6.128, 10.943, 22.029], [0.879, 3.622, 21.67], [4.105, 4.446, 21.903], [-1.603, 5.854, 21.562], [-2.496, 2.469, 21.649], [-4.706, 4.873, 21.707]]}, "structure_relaxed_in_r2scan": {"lattice_angstrom": [[4.247, 4.248, 0.0], [-12.742, 8.496, 0.0], [3.942, -3.781, 41.729]], "species": ["Zr", "Zr", "Zr", "Zr", "Zr", "Zr", "Zr", "Zr", "Zr", "P", "P", "P", "P", "As", "Zr", "Zr", "Zr", "Zr", "Zr", "Zr", "Zr", "Zr", "P", "P", "Zr", "In", "In", "In", "In", "In", "As", "As", "As", "As", "As", "In", "In", "In", "In", "In", "P", "P", "P", "P", "P", "In", "In", "In", "In", "In", "As", "As", "As", "As", "As", "In", "In", "In", "In", "In", "P", "P", "P", "P", "P", "In", "In", "In", "In", "In", "As", "As", "As", "As", "As", "In", "In", "In", "In", "In", "P", "P", "P", "P", "P", "In", "In", "In", "In", "In", "As", "As", "As", "As", "As", "In", "In", "In", "In", "In", "P", "P", "P", "P", "In", "In", "P", "In", "In", "In", "Zr", "Zr", "Zr", "Zr", "Zr", "Zr", "Zr", "Zr", "As", "As", "As", "P", "As", "As", "Zr", "Zr", "Zr", "Zr", "Zr", "Zr", "Zr", "Zr", "Zr", "Zr", "Zr", "Zr", "Zr", "Zr", "Zr", "Zr", "Zr", "Zr", "Zr", "Zr", "Zr", "Zr", "Zr", "Zr", "Zr", "Zr", "Zr"], "cartesian_positions_angstrom": [[-8.309, 6.723, -17.96], [-4.997, 7.819, -17.833], [3.392, 4.051, -17.725], [0.471, 3.245, -17.214], [-10.481, 9.041, -17.499], [-5.893, 4.777, -17.491], [-2.325, 5.641, -17.792], [-7.23, 10.059, -17.271], [-3.319, 2.649, -17.128], [-1.155, 1.759, -16.016], [-3.057, 7.458, -16.151], [-0.53, 5.136, -15.914], [-9.823, 10.902, -15.752], [-6.677, 7.068, -15.702], [-4.461, 9.327, -15.131], [-8.927, 8.417, -14.996], [-4.392, 5.839, -14.848], [1.636, 4.61, -14.553], [0.833, 1.454, -14.481], [-1.156, 7.084, -14.437], [-1.992, 3.602, -14.388], [-7.476, 11.102, -14.32], [-9.455, 6.608, -13.106], [0.684, 6.264, -12.82], [-6.91, 6.619, -12.78], [-4.035, 7.908, -12.488], [-4.093, 4.65, -12.132], [-8.59, 9.342, -12.085], [0.124, 3.636, -12.012], [4.161, 4.131, -11.997], [-6.385, 4.333, -10.668], [-6.307, 8.4, -10.708], [-2.031, 4.294, -10.516], [-10.611, 8.569, -10.49], [2.127, 4.151, -10.354], [-6.349, 10.624, -9.029], [-2.096, 6.433, -8.985], [-6.403, 6.406, -8.969], [2.122, 2.051, -8.846], [-2.148, 2.144, -8.975], [-8.495, 6.372, -7.501], [0.0, 6.372, -7.501], [-4.247, 6.372, -7.501], [-8.495, 10.62, -7.501], [0.0, 2.124, -7.501], [-8.495, 8.496, -6.048], [-4.247, 4.248, -6.048], [-4.247, 8.496, -6.048], [0.0, 0.0, -6.048], [0.0, 4.248, -6.048], [-10.618, 8.496, -4.501], [-6.371, 4.248, -4.501], [-6.371, 8.496, -4.501], [2.124, 4.248, -4.501], [-2.124, 4.248, -4.501], [-6.371, 10.62, -2.952], [-2.124, 6.372, -2.952], [-6.371, 6.372, -2.952], [2.124, 2.124, -2.952], [-2.124, 2.124, -2.952], [-8.495, 6.372, -1.5], [0.0, 6.372, -1.5], [-4.247, 6.372, -1.5], [-8.495, 10.62, -1.5], [0.0, 2.124, -1.5], [-8.495, 8.496, -0.047], [-4.247, 4.248, -0.047], [-4.247, 8.496, -0.047], [0.0, 0.0, -0.047], [0.0, 4.248, -0.047], [-10.618, 8.496, 1.5], [-6.371, 4.248, 1.5], [-6.371, 8.496, 1.5], [2.124, 4.248, 1.5], [-2.124, 4.248, 1.5], [-6.371, 10.62, 3.048], [-2.124, 6.372, 3.048], [-6.371, 6.372, 3.048], [2.124, 2.124, 3.048], [-2.124, 2.124, 3.048], [-8.495, 6.372, 4.501], [0.0, 6.372, 4.501], [-4.247, 6.372, 4.501], [-8.495, 10.62, 4.501], [0.0, 2.124, 4.501], [-8.495, 8.496, 5.954], [-4.247, 4.248, 5.954], [-4.247, 8.496, 5.954], [0.0, 0.0, 5.954], [0.0, 4.248, 5.954], [-10.618, 8.496, 7.501], [-6.371, 4.248, 7.501], [-6.371, 8.496, 7.501], [2.124, 4.248, 7.501], [-2.124, 4.248, 7.501], [-6.34, 10.619, 9.008], [-2.19, 6.374, 9.162], [-6.315, 6.38, 9.14], [1.932, 2.144, 8.95], [-2.282, 2.129, 9.076], [-8.568, 10.546, 10.322], [-8.529, 6.283, 10.52], [-0.071, 6.066, 10.855], [-0.053, 2.347, 10.693], [-4.239, 5.457, 10.988], [-5.356, 8.399, 11.725], [-2.518, 7.652, 11.731], [-12.18, 8.246, 11.923], [-8.385, 8.523, 11.953], [2.147, 5.496, 12.043], [-10.551, 10.78, 12.044], [-7.085, 5.796, 12.868], [-0.111, 7.493, 13.105], [-0.603, 3.987, 12.89], [-3.76, 6.695, 13.761], [-10.3, 8.521, 14.249], [-6.298, 8.637, 14.472], [2.843, 3.925, 14.371], [0.538, 2.034, 14.552], [-7.878, 10.789, 14.886], [-8.371, 6.701, 15.127], [-2.624, 4.551, 14.61], [-1.94, 8.328, 14.844], [0.641, 5.409, 14.791], [-1.366, 6.132, 16.412], [-3.879, 8.45, 16.658], [-2.075, 2.66, 16.314], [-4.47, 5.09, 16.558], [-9.292, 9.861, 17.03], [-8.015, 13.062, 16.841], [-6.044, 10.654, 17.033], [1.066, 3.567, 16.911], [-6.783, 7.496, 17.29], [-5.373, 9.038, 19.705], [-6.478, 5.144, 19.135], [-7.965, 10.986, 19.428], [-9.033, 7.848, 19.422], [2.679, 5.213, 19.006], [1.651, 1.623, 19.593], [0.227, 7.265, 19.043], [-1.064, 4.105, 18.905], [-3.479, 6.439, 19.054], [-6.968, 7.122, 21.633], [-3.267, 8.228, 21.768], [-8.796, 9.743, 21.965], [-5.951, 11.175, 22.051], [1.006, 4.024, 21.466], [4.166, 4.455, 21.833], [-1.519, 5.856, 21.423], [-2.022, 2.672, 21.516], [-4.52, 5.177, 21.674]]}}, {"contact_face": "(10-11)", "contact_strains_percent": [0.1, -5.3], "area_angstrom2": 54.1, "formula": "As15In26P16Zr37", "electron_barrier_eV": -0.17, "hole_barrier_eV": 0.92, "interface_energy_J_per_m2": -1.64, "rough_electron_barriers_at_the_semiconductors_upper_and_lower_faces_from_the_field_in_its_middle_eV": [-0.27, -0.07], "k_mesh": [6, 4, 1], "largest_force_eV_per_angstrom": 0.229, "relaxation_settled": true, "thickest_mixed_layer_angstrom": 3.8, "contact_atoms": 37, "contact_atoms_over_3.6_angstrom_from_the_semiconductors": 13, "structure_from_the_learned_potential": {"lattice_angstrom": [[4.247, 4.248, 0.0], [-8.495, 4.248, 0.0], [-0.04, 1.082, 42.789]], "species": ["Zr", "Zr", "Zr", "Zr", "Zr", "Zr", "P", "P", "Zr", "Zr", "Zr", "Zr", "Zr", "P", "P", "Zr", "In", "Zr", "In", "In", "As", "As", "As", "In", "In", "In", "P", "P", "P", "In", "In", "In", "As", "As", "As", "In", "In", "In", "P", "P", "P", "In", "In", "In", "As", "As", "As", "In", "In", "In", "P", "P", "P", "In", "In", "In", "As", "As", "As", "In", "In", "In", "P", "P", "P", "In", "Zr", "In", "Zr", "As", "Zr", "Zr", "Zr", "Zr", "As", "As", "Zr", "Zr", "Zr", "Zr", "Zr", "Zr", "Zr", "Zr", "Zr", "Zr", "Zr", "Zr", "Zr", "Zr", "Zr", "Zr", "Zr", "Zr"], "cartesian_positions_angstrom": [[-0.885, 4.446, -18.438], [2.477, 3.183, -18.187], [-3.099, 6.513, -17.856], [-2.698, 1.832, -17.982], [-4.867, 4.063, -17.814], [0.319, 1.261, -17.676], [0.637, 3.934, -16.443], [-6.809, 4.029, -15.776], [-1.896, 3.522, -15.608], [-0.41, 6.323, -15.398], [3.06, 4.249, -15.243], [-4.483, 5.424, -14.976], [0.854, 2.096, -14.63], [-2.132, 5.348, -13.708], [-2.463, 1.809, -13.78], [-6.752, 3.578, -13.117], [-5.548, 6.865, -12.589], [0.097, 4.489, -12.549], [-3.864, 3.741, -12.25], [-0.26, 1.334, -11.908], [-6.426, 4.283, -10.57], [1.935, 4.332, -10.532], [-1.88, 4.239, -10.555], [-2.143, 6.381, -8.996], [-6.359, 6.421, -8.949], [-2.118, 2.22, -8.907], [-4.247, 2.124, -7.501], [-4.247, 6.372, -7.501], [0.0, 2.124, -7.501], [-4.247, 4.248, -6.048], [0.0, 0.0, -6.048], [0.0, 4.248, -6.048], [-6.371, 4.248, -4.501], [2.124, 4.248, -4.501], [-2.124, 4.248, -4.501], [-2.124, 6.372, -2.952], [-6.371, 6.372, -2.952], [-2.124, 2.124, -2.952], [-4.247, 2.124, -1.5], [-4.247, 6.372, -1.5], [0.0, 2.124, -1.5], [-4.247, 4.248, -0.047], [0.0, 0.0, -0.047], [0.0, 4.248, -0.047], [-6.371, 4.248, 1.5], [2.124, 4.248, 1.5], [-2.124, 4.248, 1.5], [-2.124, 6.372, 3.048], [-6.371, 6.372, 3.048], [-2.124, 2.124, 3.048], [-4.247, 2.124, 4.501], [-4.247, 6.372, 4.501], [0.0, 2.124, 4.501], [-4.247, 4.248, 5.954], [0.0, 0.0, 5.954], [0.0, 4.248, 5.954], [-6.371, 4.248, 7.501], [2.124, 4.248, 7.501], [-2.124, 4.248, 7.501], [-2.008, 6.352, 9.002], [-6.416, 6.373, 8.996], [-2.192, 2.144, 9.098], [0.009, 2.278, 10.442], [-4.215, 6.534, 10.466], [-0.065, 6.28, 10.815], [-0.262, 0.288, 12.022], [-2.309, 6.319, 12.204], [-5.34, 4.947, 12.221], [0.42, 4.135, 12.225], [-2.122, 3.7, 12.819], [-5.31, 7.26, 14.447], [-4.122, 3.083, 14.602], [-1.044, 2.025, 14.604], [-6.878, 4.636, 14.63], [0.766, 4.557, 14.862], [-2.595, 6.185, 14.941], [-1.446, 4.334, 16.714], [-4.467, 5.54, 16.909], [1.32, 2.728, 16.931], [-2.977, 1.736, 17.216], [-0.223, 0.17, 17.289], [-5.926, 3.029, 17.388], [-0.696, 2.419, 19.436], [-3.486, 3.898, 19.443], [-6.397, 5.257, 19.564], [1.995, 4.08, 19.761], [-0.791, 5.508, 19.8], [-3.713, 6.902, 19.808], [-2.709, 2.007, 21.938], [-5.506, 3.471, 22.103], [0.107, 0.543, 22.157], [-0.05, 3.631, 22.208], [-3.008, 5.202, 22.297], [-5.809, 6.485, 22.39]]}, "structure_relaxed_in_r2scan": {"lattice_angstrom": [[4.247, 4.248, 0.0], [-8.495, 4.248, 0.0], [-0.654, 0.652, 42.798]], "species": ["Zr", "Zr", "Zr", "Zr", "Zr", "Zr", "P", "P", "Zr", "Zr", "Zr", "Zr", "Zr", "P", "P", "Zr", "In", "Zr", "In", "In", "As", "As", "As", "In", "In", "In", "P", "P", "P", "In", "In", "In", "As", "As", "As", "In", "In", "In", "P", "P", "P", "In", "In", "In", "As", "As", "As", "In", "In", "In", "P", "P", "P", "In", "In", "In", "As", "As", "As", "In", "In", "In", "P", "P", "P", "In", "Zr", "In", "Zr", "As", "Zr", "Zr", "Zr", "Zr", "As", "As", "Zr", "Zr", "Zr", "Zr", "Zr", "Zr", "Zr", "Zr", "Zr", "Zr", "Zr", "Zr", "Zr", "Zr", "Zr", "Zr", "Zr", "Zr"], "cartesian_positions_angstrom": [[-1.093, 4.483, -18.275], [2.647, 3.082, -17.91], [-2.961, 6.844, -18.097], [-2.661, 1.778, -17.92], [-4.468, 4.187, -17.776], [0.289, 1.36, -17.792], [0.666, 4.07, -16.375], [-6.742, 4.047, -15.82], [-1.76, 3.436, -15.468], [-0.421, 6.428, -15.379], [3.13, 4.42, -15.073], [-4.293, 5.615, -15.037], [1.099, 2.157, -14.75], [-2.063, 5.41, -13.695], [-2.622, 1.805, -13.65], [-6.71, 3.674, -13.188], [-5.495, 6.904, -12.579], [0.079, 4.363, -12.578], [-3.857, 3.842, -12.294], [-0.237, 1.349, -11.979], [-6.473, 4.278, -10.577], [1.982, 4.307, -10.541], [-1.893, 4.205, -10.554], [-2.142, 6.347, -9.01], [-6.358, 6.412, -8.964], [-2.123, 2.189, -8.916], [-4.247, 2.124, -7.501], [-4.247, 6.372, -7.501], [0.0, 2.124, -7.501], [-4.247, 4.248, -6.048], [0.0, 0.0, -6.048], [0.0, 4.248, -6.048], [-6.371, 4.248, -4.501], [2.124, 4.248, -4.501], [-2.124, 4.248, -4.501], [-2.124, 6.372, -2.952], [-6.371, 6.372, -2.952], [-2.124, 2.124, -2.952], [-4.247, 2.124, -1.5], [-4.247, 6.372, -1.5], [0.0, 2.124, -1.5], [-4.247, 4.248, -0.047], [0.0, 0.0, -0.047], [0.0, 4.248, -0.047], [-6.371, 4.248, 1.5], [2.124, 4.248, 1.5], [-2.124, 4.248, 1.5], [-2.124, 6.372, 3.048], [-6.371, 6.372, 3.048], [-2.124, 2.124, 3.048], [-4.247, 2.124, 4.501], [-4.247, 6.372, 4.501], [0.0, 2.124, 4.501], [-4.247, 4.248, 5.954], [0.0, 0.0, 5.954], [0.0, 4.248, 5.954], [-6.371, 4.248, 7.501], [2.124, 4.248, 7.501], [-2.124, 4.248, 7.501], [-2.022, 6.343, 9.01], [-6.403, 6.377, 9.018], [-2.186, 2.148, 9.129], [0.018, 2.238, 10.452], [-4.195, 6.539, 10.472], [-0.061, 6.243, 10.78], [-0.316, 0.253, 12.042], [-2.256, 6.368, 12.212], [-5.202, 4.94, 12.266], [0.376, 4.099, 12.254], [-2.156, 3.757, 12.824], [-5.237, 7.253, 14.542], [-4.056, 3.237, 14.782], [-0.936, 2.213, 14.608], [-6.916, 4.7, 14.509], [0.904, 4.654, 14.943], [-2.475, 6.222, 14.943], [-1.154, 4.768, 16.893], [-4.188, 5.613, 17.141], [1.191, 2.67, 16.966], [-2.634, 2.056, 17.205], [-0.438, 0.096, 17.58], [-6.125, 3.474, 17.27], [-0.614, 2.256, 19.704], [-4.079, 3.581, 19.568], [-6.208, 5.603, 19.536], [1.512, 4.362, 19.697], [-1.418, 5.136, 20.036], [-3.506, 7.165, 19.908], [-2.761, 2.358, 21.915], [-5.729, 3.087, 22.283], [-0.754, 0.261, 22.216], [-0.026, 3.846, 22.369], [-3.693, 5.267, 22.251], [-6.583, 6.003, 22.57]]}}], "notes_on_the_results": {"notes": ["in cells 1, 2, 3 and 4 the two interfaces together are rich in the semiconductor's anions, as the search could choose among a face's endings and add atoms; a real contact with fewer to draw on could have another barrier", "at electron barriers under 0.10 eV the Fermi level is inside r²SCAN's own conduction band, whose electrons may hold the barrier up", "in all of its cells the two crystals have mixed, so the interface isn't abrupt: the barrier there is that of the mixed layer found, and not of the contact's own crystal and face, and the interface energy includes the heat of that reaction, as far as this thin cell and short search let it go", "the search could add or remove atoms at the chemical potentials given, as if from a reservoir, and the interface energy includes what that gained; had the two crystals been their only source, with pure elements left over or the alloy's proportions shifted, the same cells would give −1.58 J/m², or less if those elements reacted in turn", "in cells 1 and 4 the thin contact has sheared, changed its structure or lost its order, as most atoms in its middle have left its crystal's sites, and the interface energy includes what that gained", "along (001) this ordered alloy is a stack of pure planes, and the search tried only three of each face's four endings, so which parent compound's layer meets the contact, and a surplus of up to a plane, may come from that limit or from only a slight preference"]}, "run_times": ["structure search with the learned potential PET-MAD, 4 runs (94 to 185 atoms): 353 to 959 s each on 16 vCPUs (AMD EPYC, Intel Xeon).", "r²SCAN relaxation in our DFT code, 3 runs (94 to 152 atoms): 262 to 690 s each on 16 vCPUs (AMD EPYC, Intel Xeon).", "r²SCAN single point in our DFT code (152 atoms): 1,145 s on 16 vCPUs (AMD EPYC).", "r²SCAN relaxation in our DFT code (185 atoms): 166 s on 60 vCPUs (Intel Xeon).", "r²SCAN single point in our DFT code (185 atoms): 112 s on 60 vCPUs (AMD EPYC).", "r²SCAN single point in our DFT code, 2 runs (94 to 151 atoms): 152 to 245 s each on 16 vCPUs (AMD EPYC, Intel Xeon)."]}